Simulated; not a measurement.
{"material": "Fd-3m C(110) on Pm-3m FeCo(110)", "what": "A dielectric film's permittivity, and the inverse capacitance of its ideal interface, calculated in r²SCAN+rVV10", "check_against_measurements": "The interface capacitance from this method failed its check against measurements, so it is only an ideal, abrupt interface's and shouldn't be taken for a real device's. On six measured capacitors it did worse than guessing, being about 60 m²/F too low for two of amorphous Al₂O₃, for which sapphire stood in, and from 7 too low to 9 too high for the others. The permittivities were far better than guessing, but also missed the bars that were set beforehand: the static one through a few crystals with soft modes, and the electronic one narrowly.", "cell": {"method": "Both lattices are from r²SCAN+rVV10 in VASP, and the electrode is strained to fit the film. This is the pair's smallest fit, whose faces needn't be those that would grow. The learned potential PET-MAD, with D3's dispersion, relaxed 32 placings and chose the endings and how the two lie. The potential has no spin, so it held the electrode rigid, with stand-ins for any Fe or Co. r²SCAN+rVV10 in our DFT code then relaxed the stack to 0.01 eV/Å, within any symmetry that it nearly had, and with the electrode's last 3 Å held where that potential left it. In DFT the electrode started as a ferromagnet. It wasn't searched for unstable modes, and nothing tests whether the two would react.", "film": {"bulk_lattice_lengths_A": [3.559, 3.559, 3.559], "atoms": 144, "thickness_between_outer_atoms_A": 21.0, "plane_at_the_interface_before_relaxing": "8 C"}, "electrode": {"bulk_lattice_lengths_A": [2.828, 2.828, 2.828], "atoms": 30, "thickness_between_outer_atoms_A": 7.9, "plane_at_the_interface_before_relaxing": "3 Fe and 3 Co", "strain_in_the_plane": "+2.8% and +2.8%"}, "shortest_distance_across": "2.07 Å, from the electrode's Fe to the film's C"}, "warnings": ["Hydrogen closes the film's outer face."], "with_frozen_ions": {"method": "r²SCAN+rVV10, with electrons and then holes drawn in by a charged sheet over the film. The ions are frozen.", "program": "our DFT code", "no_value": "The gate changed the filling of the film's own levels by more than our limit, which is 2% of the added carriers, with both electrons and holes. That says nothing of a real stack's leakage, since this functional's gaps are too narrow and the levels may belong to the film's cut faces."}, "bulk_crystal": {"method": "The dielectric response of the film's bulk crystal in r²SCAN+rVV10, along the film's normal, at 0 K and in a fixed cell", "program": "our DFT code", "known_error": "Against measurements, the electronic value was 5% too high on average (41 crystals). The static one was a median of 5% off (43), but up to 60% too high where a mode is soft, and over three times too high in rutile.", "pressure_at_this_lattice_GPa": -0.5, "static_permittivity": 5.79, "electronic_permittivity": 5.79}, "structure": {"about": "As relaxed above. The first 144 atoms are the film's.", "cell_in_the_plane_A": [[5.033, 0.0], [0.0, 7.118]], "symbols": "C C C C C C C C C C C C C C C C C C C C C C C C C C C C C C C C C C H H C C C C C C C C C C C C C C C C C C C C C C C C C C C C C C C C C C H H C C C C C C C C C C C C C C C C C C C C C C C C C C C C C C C C C C H H C C C C C C C C C C C C C C C C C C C C C C C C C C C C C C C C C C H H Fe Co Fe Co Fe Co Fe Co Fe Co Fe Co Fe Co Fe Co Fe Co Fe Co Fe Co Fe Co Fe Co Fe Co Fe Co", "positions_A": "1.26 2.65 35.63; 5.03 1.80 35.63; 5.03 0.89 34.40; 1.26 0.00 34.40; 1.26 2.67 33.14; 5.03 1.78 33.14; 0.00 0.89 31.88; 1.26 0.00 31.88; 1.26 2.67 30.62; 0.00 1.78 30.62; 0.00 0.89 29.37; 1.26 0.00 29.37; 1.26 2.67 28.11; 0.00 1.78 28.11; 0.00 0.89 26.85; 1.26 0.00 26.85; 1.26 2.67 25.59; 0.00 1.78 25.59; 0.00 0.89 24.34; 1.26 0.00 24.34; 1.26 2.67 23.08; 0.00 1.78 23.08; 0.00 0.89 21.82; 1.26 0.00 21.82; 1.26 2.67 20.56; 0.00 1.78 20.56; 0.00 0.89 19.30; 1.26 0.00 19.30; 1.26 2.66 18.05; 0.00 1.78 18.04; 5.03 0.88 16.76; 1.26 0.01 16.76; 1.24 2.67 15.57; 5.02 1.84 15.59; 1.26 3.25 36.55; 5.03 1.20 36.55; 1.26 6.21 35.63; 5.03 5.36 35.63; 5.03 4.45 34.40; 1.26 3.56 34.40; 1.26 6.23 33.14; 5.03 5.34 33.14; 0.00 4.45 31.88; 1.26 3.56 31.88; 1.26 6.23 30.62; 0.00 5.34 30.62; 0.00 4.45 29.37; 1.26 3.56 29.37; 1.26 6.23 28.11; 0.00 5.34 28.11; 0.00 4.45 26.85; 1.26 3.56 26.85; 1.26 6.23 25.59; 0.00 5.34 25.59; 0.00 4.45 24.34; 1.26 3.56 24.34; 1.26 6.23 23.08; 0.00 5.34 23.08; 0.00 4.45 21.82; 1.26 3.56 21.82; 1.26 6.23 20.56; 0.00 5.34 20.56; 0.00 4.45 19.31; 1.26 3.56 19.31; 1.26 6.23 18.04; 5.03 5.34 18.05; 0.00 4.43 16.80; 1.26 3.57 16.80; 1.27 6.17 15.59; 0.02 5.34 15.57; 1.26 6.81 36.55; 5.03 4.76 36.55; 3.77 2.65 35.63; 2.52 1.80 35.63; 2.52 0.89 34.40; 3.77 0.00 34.40; 3.77 2.67 33.14; 2.52 1.78 33.14; 2.52 0.89 31.88; 3.77 0.00 31.88; 3.77 2.67 30.62; 2.52 1.78 30.62; 2.52 0.89 29.37; 3.77 0.00 29.37; 3.77 2.67 28.11; 2.52 1.78 28.11; 2.52 0.89 26.85; 3.77 0.00 26.85; 3.77 2.67 25.59; 2.52 1.78 25.59; 2.52 0.89 24.34; 3.77 0.00 24.34; 3.77 2.67 23.08; 2.52 1.78 23.08; 2.52 0.89 21.82; 3.77 0.00 21.82; 3.77 2.67 20.56; 2.52 1.78 20.56; 2.52 0.89 19.30; 3.77 0.00 19.30; 3.78 2.66 18.05; 2.52 1.78 18.04; 2.51 0.88 16.76; 3.78 0.01 16.76; 3.76 2.68 15.57; 2.50 1.84 15.58; 3.77 3.25 36.55; 2.52 1.20 36.55; 3.77 6.21 35.63; 2.52 5.36 35.63; 2.52 4.45 34.40; 3.77 3.56 34.40; 3.77 6.23 33.14; 2.52 5.34 33.14; 2.52 4.45 31.88; 3.77 3.56 31.88; 3.77 6.23 30.62; 2.52 5.34 30.62; 2.52 4.45 29.37; 3.77 3.56 29.37; 3.77 6.23 28.11; 2.52 5.34 28.11; 2.52 4.45 26.85; 3.77 3.56 26.85; 3.77 6.23 25.59; 2.52 5.34 25.59; 2.52 4.45 24.34; 3.77 3.56 24.34; 3.77 6.23 23.08; 2.52 5.34 23.08; 2.52 4.45 21.82; 3.77 3.56 21.82; 3.77 6.23 20.56; 2.52 5.34 20.56; 2.52 4.45 19.31; 3.77 3.56 19.31; 3.77 6.23 18.04; 2.51 5.34 18.05; 2.52 4.43 16.80; 3.77 3.58 16.80; 3.79 6.17 15.58; 2.53 5.33 15.57; 3.77 6.81 36.55; 2.52 4.76 36.55; 3.98 1.63 6.00; 1.47 1.63 6.00; 0.63 0.44 7.94; 4.82 2.82 7.94; 3.99 1.64 9.91; 1.47 1.64 9.92; 0.63 0.44 11.88; 4.82 2.81 11.90; 3.94 1.59 13.82; 1.46 1.61 13.80; 0.63 4.00 6.00; 3.14 4.00 6.00; 2.31 2.82 7.94; 1.47 5.19 7.94; 0.63 4.00 9.92; 3.14 4.00 9.92; 2.31 2.83 11.90; 1.47 5.19 11.90; 0.63 4.00 13.92; 3.14 4.00 13.86; 2.31 6.38 6.00; 4.82 6.38 6.00; 3.98 5.19 7.94; 3.14 0.44 7.94; 2.30 6.37 9.91; 4.82 6.37 9.92; 3.98 5.18 11.90; 3.14 0.44 11.85; 2.35 6.42 13.82; 4.82 6.39 13.80"}, "run_times": ["structure search with the learned potential PET-MAD and D3 (174 atoms): 605 s on 16 vCPUs (AMD EPYC).", "r²SCAN+rVV10 relaxation of the stack in our DFT code (174 atoms): 315 s on 32 vCPUs (AMD EPYC).", "r²SCAN+rVV10 gating of the stack with frozen ions in our DFT code, 2 runs (174 atoms): 1,035 to 1,785 s each on 16 vCPUs (AMD EPYC, Intel Xeon).", "r²SCAN+rVV10 dielectric response of the bulk crystal in our DFT code (2 atoms): 11 s on 16 vCPUs (AMD EPYC)."]}